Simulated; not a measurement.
{"step": "Ti(NH3)Cl2* → TiCl2* + NH3*", "face": "TiN(100)", "about": "Part of a network of reactions for the thermal atomic layer deposition of TiN on itself. The slab was cut from the crystal at rev-vdW-DF2's lattice (a = 4.230 Å), and is 6.4 Å thick, with its lowest 50% of atoms held and N and Ti outermost. In rev-vdW-DF2 it had the lowest surface energy of 6 endings with the film's own formula, of 6 low-index faces that aren't polar, each in its smallest cell. In rev-vdW-DF2's tests of this slab with Cl, CO and an adatom, a finer k-mesh than the energies' moved an energy of adsorption by up to 0.03 eV (1.4%), a wider cell (where the site was the same) by 0.010 eV (0.5%), and more held layers by 0.12 eV (6.2%), where the percentages are of those energies' mean size. Its low work function can bring the program's warning of density in the vacuum, but 7.5 Å more vacuum moved the energies of NH₃, NH₂ and Br by under 0.001 eV (0.1% of their binding). Vibrations are taken on a rigid slab, so by the reduced mass the stretch of a bond to one of its N, other than H's, can be a quarter or more too low.", "method": "Plane-wave PAW DFT in our DFT code. rev-vdW-DF2 made the structures and vibrations, from starts that learned potentials proposed, and r²SCAN+rVV10, optB88-vdW and RPBE are single points on those structures. optB88-vdW is close kin to rev-vdW-DF2, so their agreement shows little, and RPBE has no dispersion, so it binds large fragments too weakly. A star marks what is adsorbed. Each fragment is alone in its cell on a clean face, where a film that grows is crowded and rough. Energies are electronic, with no zero-point energy unless they say so. The slab is Ti48N48, with its lowest 48 atoms held, in a cell of 1.07 nm² by 25 Å, with a dipole correction. Its k-mesh is 2×2 shifted for structures and 3×3 for energies, which are extrapolated from a Gaussian smearing of 0.2 eV. Each energy had a search for lower electronic states. rev-vdW-DF2's also tested for a magnet, and the other methods have spin only where it found one. Wavenumbers are with the slab held still, so by the reduced mass the stretch of a bond to one of its atoms is too low, by up to about half where that atom is much the lighter. Reactants and products are each at their lowest found, and apart, from runs that aren't among those timed here. Atoms count as bonded within 1.22 times the sum of their covalent radii plus 0.1 Å, and hollows of different stacking aren't told apart.", "search": "The learned potential PET-MAD began 18 scans and 40 guesses with the bonds half made, and refined the lowest, which it also tried at 24 other places. Another learned potential climbed from 32 copies of the lowest tops. DFT tried 1 of the lowest paths, and a lower one may exist. Moves between sites and conformers are taken to be faster than the step. One calculator jumped between all these structures, which is the likely cause of any warning on its trajectory's energy.", "known_errors": ["Against 15 barriers of small molecules on Ru, Rh, Ir and NiAl, derived from measurements (three are those of functionals that match molecular beams, one of them RPBE), the mean absolute error was 0.41 eV (46% of the mean size) in rev-vdW-DF2, 0.50 (55%) in r²SCAN+rVV10, 0.35 (39%) in optB88-vdW and 0.16 (18%) in RPBE. On average rev-vdW-DF2 put the 7 from the gas 0.56 eV (77%) too low, the 5 splittings on the surface 0.29 eV (31%) too low and the 3 recombinations 0.28 eV (22%) too high. In rev-vdW-DF2, 29 differences between them of over 0.2 eV (0.87 on average) were 58% off, and 86% had the right sign. So rev-vdW-DF2 missed our pass mark (0.2 eV and 25%, with differences under 50% off and 85% right in sign). RPBE met it. Trends between faces are barely tested. No measured case had a halogen, a precursor or a large ligand, or was on Mo or a silicide.", "In all 26 whole reactions that were checked against tabulated enthalpies (of metal halides, carbonyls and RuO₄), all four methods put the way from the gaseous precursor to the film too far uphill, by a mean 1.6 to 1.9 eV a molecule (47% to 57% of the mean size). Their spread doesn't show this error, and how it's shared among the steps is unknown.", "A random 162 steps were searched again on PET-MAD alone, about three times as hard and from another seed. In rev-vdW-DF2 its top was over 0.1 eV lower (about 14% of a typical barrier) in 24, and that much higher in 11. Only 10 of the lower ones were converged saddles that lead to the products, and those were at most 0.5 eV lower.", "As a test of the program alone, VASP made r²SCAN+rVV10 single points on the same structures for 1099 steps of smaller fragments without spin. Its barriers differed from our DFT code's by a mean 0.004 eV (0.6% of their mean size), and by at most 0.03."], "outcome": "The top is a saddle that was converged on DFT's forces, with a negative curvature along its mode. DFT relaxations from its two sides gave the structures before and after it. Those could stop at 0.05 eV/Å, so either may be a shelf and no true minimum.", "top_above_the_reactants_eV": {"rev-vdW-DF2": 0.3, "r²SCAN+rVV10": 0.23, "optB88-vdW": 0.3, "RPBE": 0.41, "range": "0.18 eV, 58% of their mean size (0.07 eV without RPBE)"}, "reaction_energy_eV": {"rev-vdW-DF2": 0.06, "r²SCAN+rVV10": 0.05, "optB88-vdW": 0.05, "RPBE": 0.16, "range": "0.11 eV, of values near zero (0.01 eV without RPBE)", "signs": "agree"}, "rates": {"about": "By transition-state theory, at kT/h over the highest in free energy of the top and the two sides, with no tunnelling, diffusion or count of equivalent paths. Where two fragments meet, a constant is per site, and is to be multiplied by both coverages. The adsorbate's atoms vibrate harmonically on a rigid slab, with imaginary modes and those under 50 cm⁻¹ raised to that, which understates the entropy of what is loosely bound.", "°C": [200, 300, 400], "forward": {"rev-vdW-DF2_zero_point_change_to_the_top_eV": -0.03, "rev-vdW-DF2_prefactor_over_the_top_at_300_°C_per_s": "2.2e+12", "log10_rate_constant_per_s": {"rev-vdW-DF2": [9.5, 10.0, 10.3], "r²SCAN+rVV10": [10.1, 10.5, 10.8], "optB88-vdW": [9.4, 9.9, 10.3], "RPBE": [8.2, 8.9, 9.5], "range": [1.9, 1.6, 1.3], "range_without_RPBE": [0.7, 0.6, 0.5]}}, "backward": {"rev-vdW-DF2_zero_point_change_to_the_top_eV": -0.02, "rev-vdW-DF2_prefactor_over_the_top_at_300_°C_per_s": "1.5e+12", "log10_rate_constant_per_s": {"rev-vdW-DF2": [9.8, 10.3, 10.6], "r²SCAN+rVV10": [10.4, 10.7, 11.0], "optB88-vdW": [9.7, 10.2, 10.5], "RPBE": [9.7, 10.1, 10.5], "range": [0.7, 0.6, 0.5], "range_without_RPBE": [0.7, 0.5, 0.5]}}}, "in_rev-vdW-DF2": {"apart": {"Ti(NH3)Cl2*": "Ti to 1 N and 4 Ti; Cl to 1 Ti (×2)", "TiCl2*": "Ti to 1 N and 4 Ti; Cl to 1 Ti (×2)", "NH3*": "N to 1 Ti"}, "along_the_path": {"before": {"eV_against_the_top_on_the_structures_mesh": -0.26, "parting_Ti1–N4_Å": 2.29, "bonded": "Ti to 1 N and 4 Ti; Cl to 1 Ti (×2)"}, "top": {"eV_against_the_top_on_the_structures_mesh": 0.0, "parting_Ti1–N4_Å": 2.6, "bonded": "Ti to 1 N and 4 Ti; Cl to 1 Ti (×2); N to 1 Ti"}, "after": {"eV_against_the_top_on_the_structures_mesh": -0.1, "parting_Ti1–N4_Å": 3.03, "bonded": "Ti to 1 N and 4 Ti; Cl to 1 Ti (×2); N to 1 Ti"}}, "at_the_top": {"bonds_to_the_slab_Å": {"Ti1–N(s)": [1.9], "Ti1–Ti(s)": [2.9, 2.96, 2.96, 3.01], "Cl2–Ti(s)": [2.68], "Cl3–Ti(s)": [2.68], "N4–Ti(s)": [2.48]}, "own_bonds_Å": {"Ti1–Cl2": 2.33, "Ti1–Cl3": 2.33, "Ti1–N4": 2.6, "N4–H5": 1.03, "N4–H6": 1.03, "N4–H7": 1.03}, "bader_charge_e": -0.06, "bader_charges_e": {"Ti1": 1.36, "Cl2": -0.71, "Cl3": -0.71, "N4": -1.15, "H5": 0.38, "H6": 0.39, "H7": 0.38}, "work_function_eV": {"clean": 3.17, "with_it": 3.29}, "d_band_centre_of_the_bonded_atoms_when_clean_eV": 0.79, "moment_of_the_cell_μB": 1.07, "largest_move_of_a_slab_atom_Å": 0.13, "wavenumbers_cm-1": "104i 79 85 87 111 129 131 153 209 231 244 349 383 450 530 1131 1581 1591 3201 3360 3431", "structure_Å": "Ti1 0.00 0.00 1.91; Cl2 -2.19 -0.41 2.61; Cl3 2.17 0.46 2.61; N4 -0.51 2.51 2.39; H5 -1.31 2.25 2.98; H6 -0.69 3.46 2.02; H7 0.33 2.58 2.98; Ti(s) -0.44 2.22 -0.07; Ti(s) 2.14 0.52 -0.07; Ti(s) -2.18 -0.34 -0.07; Ti(s) 0.41 -2.06 -0.09; N(s) -0.02 0.09 0.01"}}, "run_times": ["a search for a fragment's poses with the learned potential PET-MAD (103 atoms): 315 s on 16 vCPUs (AMD EPYC).", "a search for a step's saddles with the learned potential PET-MAD (103 atoms): 1,313 s on 16 vCPUs (AMD EPYC).", "rev-vdW-DF2 search for a saddle and its ends in our DFT code, with the learned potential PET-MAD choosing the steps (103 atoms): 1,401 s on 16 vCPUs (Intel Xeon).", "rev-vdW-DF2 relaxation of a slab in our DFT code (96 atoms): 72 s on 16 vCPUs (Intel Xeon).", "rev-vdW-DF2 single point on a slab in our DFT code, with a search for lower electronic states, 2 runs (96 atoms): 53 to 339 s each on 16 vCPUs (AMD EPYC, Intel Xeon).", "r²SCAN+rVV10 single point on a slab in our DFT code, with a search for lower electronic states (96 atoms): 141 s on 16 vCPUs (AMD EPYC).", "optB88-vdW single point on a slab in our DFT code, with a search for lower electronic states (96 atoms): 53 s on 16 vCPUs (AMD EPYC).", "RPBE single point on a slab in our DFT code, with a search for lower electronic states (96 atoms): 125 s on 16 vCPUs (Intel Xeon).", "searches for saddles and their ends with a learned potential, and not DFT (103 atoms): 24 s on one shared H100.", "rev-vdW-DF2 single point on a slab in our DFT code, with a search for lower electronic states (103 atoms): 329 s on 32 vCPUs (Intel Xeon).", "r²SCAN+rVV10 single point on a slab in our DFT code, with a search for lower electronic states (103 atoms): 914 s on 32 vCPUs (Intel Xeon).", "optB88-vdW single point on a slab in our DFT code, with a search for lower electronic states (103 atoms): 233 s on 32 vCPUs (Intel Xeon).", "RPBE single point on a slab in our DFT code, with a search for lower electronic states (103 atoms): 236 s on 32 vCPUs (Intel Xeon).", "rev-vdW-DF2 force constants of an adsorbate by finite differences in our DFT code, 2 runs (103 atoms): 495 to 809 s each on 16 vCPUs (AMD EPYC)."]}